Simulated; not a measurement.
{"formula": "V2AsN", "space_group": "P6_3/mmc", "property": "relaxed structure and formation energy", "method": {"name": "r²SCAN", "program": "dft", "known_error": "On magnetic metals in our tests, it missed measured formation enthalpies by 0.08 eV per atom and volumes by 2% on average. Its competing phases and elements may have used any of our builds. Put on one zero, their energies agreed within 0.13 meV per atom in nine of ten, but about one magnetic run in fifty ended in another state."}, "notes": ["A learned potential took the relaxation's first steps, and DFT finished it. No distortion of lower symmetry was looked for, except any that an order of spins or orbitals brings, so the crystal may be unstable against one.", "The hull is built from a list of measured and predicted phases of these elements, in the same method. Most of those were relaxed by a learned potential and then loosely by DFT, which in a few left the potential's cell as it was.", "In our tests the cohesive energies of 22 transition metals missed by 0.4 eV per atom on average, and a compound carries its elements' errors in proportion.", "The states at the Fermi level are averaged over about 0.1 eV.", "The formation energy is relative to bcc V, black As (not its usual form) and N₂ molecules.", "Our list of phases has no other structure of this formula, so none was compared.", "r²SCAN can give a metal moments that are too large, or that the real one lacks, and can choose the wrong order."], "structure": {"cell": {"a": 3.108, "c": 11.43}, "sites": [["V", "4f", "1/3", "2/3", 0.5877], ["As", "2c", "1/3", "2/3", 0.25], ["N", "2a", 0, 0, 0]], "relaxed_in": "r²SCAN", "before_relaxation": {"source": "a calculated one from the Open Quantum Materials Database", "space_group": "P6_3/mmc", "cell": {"a": 3.065, "c": 11.503}, "sites": [["V", "4f", "1/3", "2/3", 0.5876], ["As", "2c", "1/3", "2/3", 0.25], ["N", "2a", 0, 0, 0]]}}, "values": {"formation_energy_eV_per_atom": -0.862, "energy_above_hull_meV_per_atom": 145, "cohesive_energy_eV_per_atom": 5.11, "band_gap_eV": 0.0, "states_at_fermi_level_per_eV_per_atom": 0.87, "unenhanced_sommerfeld_coefficient_mJ_per_K2_per_mol_of_atoms": 2.04, "density_g_per_cm3": 6.63, "volume_Å3_per_atom": 11.95, "magnetic_order": "antiferromagnetic", "kind_of_order_is_decided_in_this_method": true, "net_moment_μB_per_formula_unit": 0.0, "dimensions_of_bonding": 3, "is_polar": false, "nearest_neighbours_Å": {"V–N": 2.06, "V–As": 2.58}, "neighbours": {"V": "3 N at 2.06 Å, 3 As at 2.58 Å and 9 V (3 at 2.69 and 6 at 3.11 Å) [VN₃As₃ octahedron, angles 74 to 98°]", "As": "6 V at 2.58 Å", "N": "6 V at 2.06 Å"}, "lowest_mixture_of_other_formulas": [{"formula": "VAs", "space_group": "Cmcm", "share_of_atoms": 0.5, "formation_energy_eV_per_atom": -0.658, "structure_is_from": "the Materials Project"}, {"formula": "VN", "space_group": "P-6m2", "share_of_atoms": 0.5, "formation_energy_eV_per_atom": -1.355, "structure_is_from": "the Materials Project"}], "energy_above_that_mixture_meV_per_atom": 145}, "notes_on_the_results": {"notes": ["Through its 3 As and 3 N, V shares a face with 1 V, edges with 9 V, and corners with 9 V (V–N/As–V 139 to 180°)."]}, "run_times": {"relaxation_and_ground_state": ["The learned potential PET-OMat, first guess at the structure, which DFT may not use (8 atoms): 10 s on 4 vCPUs (AMD EPYC).", "r²SCAN single point, 10 runs (8 atoms): from 10 s (484 k-points, light settings) to 42 s (1,280 k-points, spin-polarised) on 4 vCPUs (Intel Xeon), summing to 3.6 min.", "r²SCAN single point, 4 runs (16 atoms, 288 k-points, spin-polarised, light settings): 9 to 21 s each on 16 vCPUs, summing to 52 s.", "r²SCAN relaxation, 6 runs (spin-polarised): from 8 s (8 atoms, 576 k-points, 6 steps) to 20 s (8 atoms, 1,280 k-points, 5 steps) on 16 vCPUs, summing to 78 s.", "r²SCAN single point, 2 runs (8 atoms, 484 k-points, spin-polarised, light settings): 80 s to 2.6 min each on 4 vCPUs (Intel Xeon).", "r²SCAN single point with band energies (8 atoms, 1,280 k-points, bands at 204 k-points, spin-polarised): 12 s on 16 vCPUs (AMD EPYC).", "Together these used 68 vCPU-minutes."]}}